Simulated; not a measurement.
{"formula": "TiV6W5", "space_group": "Immm", "property": "orbital make-up of the electronic states", "method": {"name": "r²SCAN, with Löwdin's projections of the states", "program": "our DFT code", "known_error": "In our tests on 61 crystals, our DFT code and VASP agreed within 0.05 eV on a centre and 1 point on a share nine times in ten, but another choice of orbitals often changes a share by 10 to 60% of itself, and typically moves a centre by 0.1 eV, or by 0.3 for an early metal's d and 0.7 for a metal's p."}, "notes": ["Our DFT code projects the states on free atoms' orbitals, made orthogonal by Löwdin's method, and our own script averages over energy, so counts and shares are approximate.", "A shell's centre is the mean energy of the middle 80% of its filled states, over all its element's atoms, and its marks are the means around their 10% and 90% points. Its count includes its share of the bonds, so a formally empty shell has one too.", "Energies are from the Fermi level, and states are counted down to −17 eV. A shell may have gaps between its marks, so its centre is a mean and needn't be a level. Weight in a distant band can pull a mark far out, and the centre too.", "Densities of states are of both spins, and are converged to about 5%, except beside narrow peaks and in dips. Those at the Fermi level are averaged over about 0.1 eV, so beside a steep edge they take in its tail.", "The rest of the states lies in shells that aren't named, such as most elements' outer s, or in no orbital, as between the atoms. Most metals' empty p shells aren't projected on, so their neighbours' counts and shares take in part of that weight.", "These states are calculated without spin–orbit coupling, which would split W 5d."], "caution": "The crystal's structure or ground state is in some doubt; see the notes after the results.", "structure": {"cell": {"a": 4.333, "b": 6.148, "c": 13.07}, "sites": [["Ti", "2a", 0, 0, 0], ["V", "4h", 0, 0.244, 0.5], ["V", "8l", 0, 0.2526, 0.1686], ["W", "2d", 0.5, 0, 0.5], ["W", "4i", 0, 0, 0.3325], ["W", "4j", 0.5, 0, 0.1635]], "relaxed_in": "r²SCAN", "starting_structure": "a calculated one from the Alexandria database"}, "values": {"filled_shells": {"Ti 3d": {"electrons_per_atom": 2.9, "centre_eV": -1.47, "lower_mark_eV": -3.5, "upper_mark_eV": -0.2}, "V 3d": {"electrons_per_atom": 3.9, "centre_eV": -1.56, "lower_mark_eV": -3.6, "upper_mark_eV": -0.3}, "W 5d": {"electrons_per_atom": 5.1, "centre_eV": -2.16, "lower_mark_eV": -3.9, "upper_mark_eV": -0.6}}, "states_at_the_fermi_level_per_eV_per_atom": 0.95, "mean_states_per_eV_per_atom_in_ranges_from_the_fermi_level": {"−1.5 to 0 eV": 1.39, "−0.3 to 0 eV": 1.12, "0 to 0.3 eV": 0.83, "0 to 1.5 eV": 0.57}, "shares_at_the_fermi_level_percent": {"V 3d": 51, "W 5d": 22, "Ti 3d": 12, "the rest": 15}, "states_at_the_fermi_level_per_eV_per_atom_of_its_element": {"Ti 3d": 1.33, "V 3d": 0.97, "W 5d": 0.5}}, "ground_state": {"method": "r²SCAN", "program": "our DFT code", "energy_above_hull_meV_per_atom": 17, "magnetic_order": "ferromagnetic", "kind_of_order_is_decided_in_this_method": false}, "notes_on_the_results": {"notes": ["Within 1.5 eV of the Fermi level the density of states, per eV and atom and averaged over about 0.1 eV, is highest (1.78) at −0.50 eV. It stays above half of that from −2.38 to +0.08 eV, which reaches beyond those 1.5 eV. Within 1.5 eV of the Fermi level it is lowest (0.41) at +0.75 eV.", "The remaining notes are on the crystal's structure and ground state.", "The magnetic order is undecided, since the lowest states are too close to rank with confidence. DFT often gives a metal weak moments that the real one lacks, so this one's may not be real."]}, "run_times": {"this_property": ["Our DFT code, r²SCAN single point with density of states (12 atoms, 9×9×9 k-mesh, 16×16×16 k-mesh for the density of states, spin-polarised): 2.9 min on 16 vCPUs (AMD EPYC)."]}}